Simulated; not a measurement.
{"fragment": "Si", "formula": "Si", "covered_by": "Si*, 4 in the cell, or 3.7 a nm²", "face": "Rh(211)", "about": "Part of a network of reactions for the thermal atomic layer deposition of Rh on itself. The slab was cut from the crystal at rev-vdW-DF2's lattice (a = 3.811 Å), and is 8.4 Å thick, with its lowest 50% of atoms held. It has (111) terraces three atoms wide, between (100) steps. In rev-vdW-DF2's tests of this slab with Cl, CO and an adatom, a finer k-mesh than the energies' moved an energy of adsorption by up to 0.02 eV (1.3%), a wider cell (where the site was the same) by 0.006 eV (0.4%), and more held layers by 0.03 eV (1.7%), where the percentages are of those energies' mean size. The clean slab has no moment in rev-vdW-DF2, but r²SCAN+rVV10 has a magnetic state that is 2 meV an atom lower, which isn't used.", "method": "Plane-wave PAW DFT in our DFT code. rev-vdW-DF2 made the structures and vibrations, from starts that learned potentials proposed, and r²SCAN+rVV10, optB88-vdW and RPBE are single points on those structures. optB88-vdW is close kin to rev-vdW-DF2, so their agreement shows little. RPBE has no dispersion, so it binds large fragments too weakly, to the slab and to each other. A star marks what is adsorbed. Energies are electronic, with no zero-point energy unless they say so. PET-MAD ran with D3 dispersion. The slab is Rh72, with its lowest 36 atoms held, in a cell of 1.07 nm² by 22.5 Å, with a dipole correction. Its k-mesh is 2×2 shifted for structures and 3×3 for energies, which are extrapolated from a Gaussian smearing of 0.2 eV. Each energy had a search for lower electronic states. rev-vdW-DF2's also tested for a magnet, and the other methods have spin only where it found one. In a bond or a structure the slab's atoms are marked (s) and the layer's (l), and z is from the slab's highest atom under the layer alone. Atoms count as bonded within 1.22 times the sum of their covalent radii plus 0.1 Å, and hollows of different stacking aren't told apart. Wavenumbers are with the slab held still, so by the reduced mass the stretch of a bond to one of its atoms is too low, by up to about half where that atom is much the lighter. The layer is held still too, so the stretch of a heavy atom's bond to one of its light atoms can be several times too low. The layer serves as the surface. Its atoms stay near their places in the lowest arrangement found in which all touch the slab, and none of the slab's moves by over about 1.8 Å. Each energy is taken against that layer alone. Whatever the equation names is added to the whole layer. Whether such a layer would form, or last at a process's temperature, isn't tested here.", "the_layer_alone_in_rev-vdW-DF2": {"copies_by_their_bonds": {"Si to 5 Rh": 4}, "contacts_of_bonding_length_between_copies": {"Si–Si": 2}}, "known_errors": ["Against 9 binding energies of H, O and small molecules on Ru, Rh and Ir, derived from measurements, the mean absolute error was 0.33 eV (29% of the mean size) in rev-vdW-DF2, 0.49 (43%) in r²SCAN+rVV10, 0.33 (29%) in optB88-vdW and 0.29 (25%) in RPBE. In rev-vdW-DF2, all of them were too strong. RPBE's error is mostly that of NH₃ and two alkanes, which it binds too weakly or not at all. In rev-vdW-DF2, 7 differences between them of over 0.2 eV (0.61 on average) were 25% off, and 100% had the right sign. So rev-vdW-DF2 missed our pass mark (0.2 eV and 25%, with differences under 50% off and 85% right in sign). Trends between faces are barely tested. No measured case had a halogen, a precursor or a large ligand, or was on Mo or a compound.", "No measured case had B, Si, P, a bare cluster or a C–C scission, and the error in an energy of formation grows with each atom.", "That check is of clean faces. Among spectators only two values were checked, water's binding among O on Ru and CO's barrier to burning among O on Rh (with 0.44 of a layer, against the measured 0.5), and the mean absolute error was 0.18 eV (20% of the mean size) in rev-vdW-DF2, 0.33 (37%) in r²SCAN+rVV10, 0.18 (21%) in optB88-vdW and 0.27 (30%) in RPBE. These are too few for a pass.", "A lower arrangement may exist. A fragment that is no step's reactant has seldom had such a start.", "Of 161 random states and tops on covered faces, a search twice as long from another seed found one lower by over 0.1 eV for 29 (18%), by 1.12 eV at most, and only a higher one for 25. It found one for 1 of the 2 that had none.", "In 14 random cases with no spin in the narrower cells, VASP's r²SCAN+rVV10 gave the saddles' heights over their two ends within 0.008 eV of this program's on average (1.0% of their mean size), and 0.04 eV at worst."], "search": "The learned potential PET-MAD relaxed 32 starts. Another learned potential relaxed the lowest again, with more starts. DFT relaxed 4 of the proposed structures.", "reaction": "SiH4(g) → Si* + 2 H2(g)", "its_energy_eV": {"covered": {"rev-vdW-DF2": -1.83, "r²SCAN+rVV10": -1.96, "optB88-vdW": -1.58, "RPBE": -1.51, "range": "0.45 eV, 26% of their mean size (0.38 eV without RPBE)", "signs": "agree"}, "clean": {"rev-vdW-DF2": -2.47, "r²SCAN+rVV10": -2.62, "optB88-vdW": -2.29, "RPBE": -2.06}}, "rise_from_the_clean_face_eV": {"rev-vdW-DF2": 0.63, "r²SCAN+rVV10": 0.66, "optB88-vdW": 0.71, "RPBE": 0.55, "range": "0.16 eV, 25% of their mean size (0.08 eV without RPBE)", "signs": "agree"}, "in_rev-vdW-DF2": {"bonded": "Si to 5 Rh and 2 Si", "bonded_on_the_clean_face": "Si to 5 Rh", "bonds_to_the_slab_Å": {"Si1–Rh(s)": [2.44, 2.44, 2.45, 2.45, 2.46], "Si1–Si(l)": [2.73, 2.73]}, "bader_charge_e": 0.61, "work_function_eV": {"the_layer_alone": 5.2, "with_it": 5.19}, "wavenumbers_cm-1": "244 254 267", "structure_Å": "Si1 0.00 0.00 0.40; Rh(s) -0.98 0.95 -1.62; Rh(s) 1.13 -0.77 -1.62; Rh(s) 1.41 1.72 -0.66; Rh(s) -0.21 -2.41 0.01; Rh(s) -2.31 -0.69 0.01; Si(l) -2.11 1.74 0.40; Si(l) 2.12 -1.72 0.40"}, "run_times": ["a search for a fragment's layers with the learned potential PET-MAD (97 atoms): 4,339 s on 16 vCPUs (AMD EPYC).", "anneals by molecular dynamics, and relaxations with a learned potential, and not DFT (76 atoms): 45 s on one shared H100.", "relaxations with a learned potential, and not DFT, 2 runs (76 to 77 atoms): 1 to 5 s each on one shared H100.", "rev-vdW-DF2 relaxation of a slab in our DFT code, 8 runs (76 to 77 atoms): 47 to 114 s each on 16 vCPUs (AMD EPYC, Intel Xeon).", "rev-vdW-DF2 single point on a slab in our DFT code, with a search for lower electronic states, 4 runs (76 to 77 atoms): 29 to 1,112 s each on 16 vCPUs (AMD EPYC, Intel Xeon).", "a search for a fragment's poses with the learned potential PET-MAD (77 atoms): 121 s on 16 vCPUs (Intel Xeon).", "r²SCAN+rVV10 single point on a slab in our DFT code, with a search for lower electronic states, 2 runs (76 to 77 atoms): 199 to 449 s each on 16 vCPUs (AMD EPYC, Intel Xeon).", "optB88-vdW single point on a slab in our DFT code, with a search for lower electronic states, 2 runs (76 to 77 atoms): 46 to 62 s each on 16 vCPUs (AMD EPYC).", "RPBE single point on a slab in our DFT code, with a search for lower electronic states, 2 runs (76 to 77 atoms): 75 to 113 s each on 16 vCPUs (Intel Xeon).", "rev-vdW-DF2 force constants of an adsorbate by finite differences in our DFT code (77 atoms): 117 s on 16 vCPUs (AMD EPYC)."]}